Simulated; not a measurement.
{"formula": "Zr5PdSb3", "space_group": "P6_3/mcm", "property": "electric field gradients and quadrupole couplings", "method": {"name": "r²SCAN", "program": "our DFT code", "known_error": "In our tests on 74 crystals, 83 quadrupole couplings of various elements lay typically 10% from the measured ones, and within 25% four times in five, though small ones can be far off."}, "notes": ["The gradients are for atoms at rest. Vzz is the tensor's principal value of largest size. A coupling is the size of eQVzz/h, for the isotope's tabulated quadrupole moment Q (Stone, IAEA, INDC(NDS)-0833, 2021). A site's number counts its element's sites in the structure's order.", "Spin–orbit coupling is left out, which can move the gradients at and beside Sb. In our tests it moved some heavy elements' by next to nothing, and Bi's in Bi₂Se₃ by over half.", "The gradient at Pd is what is left of large parts that cancel. In our repeats of gradients over 0.3 × 10²¹ V/m² that passed our other checks, our DFT code's and VASP's sizes differed by over a quarter at 3 of 36 sites of Pd and 12 of 55 of Pt."], "caution": "Some of these results are doubtful; see the notes after them.", "structure": {"cell": {"a": 8.698, "c": 5.822}, "sites": [["Zr", "4d", "1/3", "2/3", 0], ["Zr", "6g", 0.2713, 0, 0.25], ["Pd", "2b", 0, 0, 0], ["Sb", "6g", 0.6166, 0, 0.25]], "relaxed_in": "r²SCAN", "starting_structure": "a calculated one from the Open Quantum Materials Database"}, "values": {"sites": {"Zr1": {"Vzz_1e21_V_per_m2": -1.12, "asymmetry": 0.0, "isotope": "91Zr", "quadrupole_coupling_size_MHz": 4.76, "highest_NQR_line_MHz": 1.43}, "Zr2": {"Vzz_1e21_V_per_m2": -2.84, "asymmetry": 0.3, "isotope": "91Zr", "quadrupole_coupling_size_MHz": 12.1, "highest_NQR_line_MHz": 3.56}, "Pd": {"Vzz_1e21_V_per_m2": 1.02, "asymmetry": 0.0, "isotope": "105Pd", "quadrupole_coupling_size_MHz": 16.4, "highest_NQR_line_MHz": 4.91}, "Sb": {"Vzz_1e21_V_per_m2": 3.42, "asymmetry": 0.31, "Vzz_axis": "along c", "isotope": "121Sb", "quadrupole_coupling_size_MHz": 45.0, "highest_NQR_line_MHz": 13.2}}}, "ground_state": {"method": "r²SCAN", "program": "our DFT code", "energy_above_hull_meV_per_atom": 0, "magnetic_order": "none"}, "notes_on_the_results": {"notes": ["By Löwdin's projections, Sb's p orbital along the axis of Vzz holds 1.22 electrons, and the two across it 1.24 each on average. These counts move charge from anions to cations, so they compare only between sites with like neighbours, and to about 0.03 electron. In our tests an imbalance of under 0.2 electron followed the gradient poorly.", "At Zr1, Zr2 and Pd, a coarser mesh of k-points may change the gradient by up to a quarter, or by 0.04 × 10²¹ V/m² where it is small."]}, "run_times": {"this_property": ["Our DFT code, r²SCAN single point with electric field gradients, 2 runs (18 atoms): 12 s (324 k-points) and 21 s (704 k-points) on 16 vCPUs (AMD EPYC).", "Our DFT code, r²SCAN single point (18 atoms, 324 k-points): 18 s on 16 vCPUs (AMD EPYC).", "Together these used 14 vCPU-minutes."]}}